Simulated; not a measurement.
{"formula": "C16H13N3O4S2", "space_group": "P-1", "property": "spin–orbit splittings at the band edges", "method": {"name": "r²SCAN with spin–orbit coupling", "program": "dft", "known_error": "In our tests on 11 semiconductors with no atom heavier than tellurium, r²SCAN's split-off energies were typically 5% under the measured ones (in Carrier and Wei, arXiv:cond-mat/0403409), while its gaps are usually too narrow, and its spin splittings have had only one test against measurement (Sakano et al., arXiv:1205.3005)."}, "notes": ["The bands, and so the gap, were made self-consistent with spin–orbit coupling, with no atom moved.", "The crystal has an inversion, which with time reversal keeps every level twofold, so no band's spins are split.", "Coordinates of k are in the reciprocal axes of the conventional cell.", "The remaining notes are on the crystal's structure and ground state.", "In a crystal of molecules, the gap in r²SCAN+rVV10 was typically 35 to 45% narrower than by G₀W₀ in our tests."], "values": {"r²SCAN_gap_without_the_coupling_eV": 2.89, "r²SCAN_gap_with_the_coupling_eV": 2.89, "valence_top_at": "zone-boundary point k = (0, 0.5, 0)", "conduction_bottom_at": "near k = (0, 0.08, −0.08)", "valence_spin_splitting_meV": 0, "valence_spin_splitting_coefficient_α_eV_Å": 0, "conduction_spin_splitting_meV": 0, "conduction_spin_splitting_coefficient_α_eV_Å": 0}, "structure": {"cell": {"a": 8.064, "b": 8.107, "c": 12.868, "alpha": 98.53, "beta": 108.32, "gamma": 100.8}, "sites": [["C", "2i", 0.0097, 0.3995, 0.2818], ["C", "2i", 0.1546, 0.7517, 0.7715], ["C", "2i", 0.2157, 0.2521, 0.2239], ["C", "2i", 0.2265, 0.4869, 0.1056], ["C", "2i", 0.2353, 0.3263, 0.1291], ["C", "2i", 0.2411, 0.3029, 0.4162], ["C", "2i", 0.2496, 0.5194, 0.007], ["C", "2i", 0.272, 0.2061, 0.0554], ["C", "2i", 0.2717, 0.8186, 0.4092], ["C", "2i", 0.2832, 0.3961, 0.9341], ["C", "2i", 0.2839, 0.7727, 0.5111], ["C", "2i", 0.297, 0.2359, 0.9582], ["C", "2i", 0.4104, 0.8149, 0.3669], ["C", "2i", 0.4203, 0.2664, 0.4636], ["C", "2i", 0.4403, 0.2303, 0.5686], ["C", "2i", 0.4375, 0.7309, 0.576], ["H", "2i", 0.0089, 0.4741, 0.3591], ["H", "2i", 0.0168, 0.4854, 0.2251], ["H", "2i", 0.1553, 0.8219, 0.8509], ["H", "2i", 0.1597, 0.8414, 0.7166], ["H", "2i", 0.153, 0.857, 0.3628], ["H", "2i", 0.1722, 0.772, 0.5408], ["H", "2i", 0.2024, 0.586, 0.1611], ["H", "2i", 0.2418, 0.6439, 0.988], ["H", "2i", 0.2761, 0.7042, 0.7885], ["H", "2i", 0.3013, 0.4244, 0.8581], ["H", "2i", 0.3275, 0.1408, 0.9032], ["H", "2i", 0.4046, 0.8491, 0.2878], ["H", "2i", 0.4427, 0.6965, 0.6547], ["O", "2i", 0.1338, 0.8752, 0.042], ["O", "2i", 0.1471, 0.1159, 0.6187], ["O", "2i", 0.3096, 0.4215, 0.6895], ["O", "2i", 0.4582, 0.9946, 0.1475], ["N", "2i", 0.1455, 0.3085, 0.4808], ["N", "2i", 0.18, 0.3412, 0.3124], ["N", "2i", 0.2311, 0.0957, 0.2229], ["S", "2i", 0.2532, 0.2665, 0.6025], ["S", "2i", 0.2788, 0.0208, 0.1111]], "relaxed_in": "r²SCAN+rVV10", "starting_structure": "a measured one from the Crystallography Open Database"}, "ground_state": {"method": "r²SCAN+rVV10", "program": "dft", "energy_above_hull_meV_per_atom": 284, "magnetic_order": "none"}, "notes_on_the_results": {"notes": ["Without the coupling, neither edge is a threefold level that lies clear of the other bands, so no split-off energy is given."]}, "run_times": {"this_property": ["r²SCAN single point, 2 runs (76 atoms): 8 s (18 k-points) and 20 s (72 k-points) on 16 vCPUs (AMD EPYC).", "r²SCAN single point with band energies, 3 runs (76 atoms, 18 k-points): from 24 s to 50 s (both of those: bands at 30 k-points) on 16 vCPUs, summing to 2.0 min.", "r²SCAN+SOC single point with band energies (76 atoms, 18 k-points, with a search for the band edges over many further k-points): 31 s on 16 vCPUs (AMD EPYC).", "Together these used 48 vCPU-minutes."]}}